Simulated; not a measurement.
{"formula": "BaVAsO6", "space_group": "P312", "property": "refractive index and optical absorption", "method": {"name": "r²SCAN by independent particles, moved to HSE06's gap, without excitons, local fields, phonons or spin–orbit coupling", "program": "dft", "known_error": "In our tests on 54 crystals with direct gaps over 1.2 eV, it missed the refractive index measured below the gap by 3% on average, while Abbe numbers were about a quarter too high, and absorption near the edge was often only half the measured."}, "notes": ["The onsets share the error of HSE06's gap. In our tests on 25 oxides of early transition metals to which it gave 2 to 4 eV, HSE06 missed the measured gap, mostly an edge of absorption, by 0.4 eV on average, and was usually too wide.", "The remaining notes are on the crystal's structure and ground state.", "The gap in r²SCAN is typically 20 to 30% too narrow, by our tests."], "caution": "The crystal's structure or ground state is in some doubt; see the notes after the results.", "structure": {"cell": {"a": 4.983, "c": 5.75}, "sites": [["Ba", "1a", 0, 0, 0], ["V", "1d", "1/3", "2/3", 0.5], ["As", "1f", "2/3", "1/3", 0.5], ["O", "6l", 0.3991, 0.0058, 0.6829]], "relaxed_in": "r²SCAN", "starting_structure": "a calculated one from the Alexandria database"}, "values": {"refractive_index_at_long_wavelengths": 2.08, "electronic_permittivity": 4.35, "refractive_index_at_589_nm": 2.18, "refractive_index_at_589_nm_by_polarisation": {"across c": 2.22, "along c": 2.08}, "birefringence_at_long_wavelengths": 0.115, "birefringence_at_589_nm": 0.138, "abbe_number": 15, "onset_of_direct_absorption_at_1_per_μm_eV": 3.57, "onset_above_band_gap_eV": 0.64, "onset_of_direct_absorption_at_10_per_μm_eV": 3.78, "direct_absorption_at_589_nm_per_μm": 0, "efficiency_of_an_ideal_solar_cell_0.5_μm_thick_by_direct_absorption_percent": 1.2}, "ground_state": {"method": "r²SCAN", "program": "dft", "energy_above_hull_meV_per_atom": 83, "magnetic_order": "none"}, "notes_on_the_results": {"notes": ["Every transition is moved up by 1.16 eV, which makes the least direct gap 2.93 eV, as in HSE06. That is also its band gap.", "The transition across r²SCAN's least direct gap, at Γ, is forbidden or nearly so: its Kane energy 2|p|²/m is under 0.01 eV. The first transition at that point whose mean Kane energy is 1 eV or more lies 1.36 eV higher.", "Direct absorption that is under 1 per μm, but can still matter in a thick piece, begins at the least direct gap of 2.93 eV.", "The polarisations' onsets lie close together: their spread, from where one reaches 1 per μm to where all do, is 0.03 eV.", "Up to 10 eV, the mean ε₂, smoothed by 0.1 eV, has peaks of 6.9 at 4.5 eV, 6.5 at 7.3 eV and 3.4 at 9.0 eV.", "Sunlight (AM1.5G) offers 2.3 mA/cm² above the band gap of 2.93 eV, of which a film 500 nm thick on a mirror, with no reflection at its front, absorbs 0.5. With only the radiative loss of a perfect absorber with that gap, a film's efficiency would be 1.2%.", "The remaining notes are on the crystal's structure and ground state.", "The crystal lies 83 meV per atom above another structure of this formula, one from the Materials Project in space group P2_1/c."]}, "run_times": {"this_property": ["HSE06 single point with band energies (9 atoms, 81 k-points, bands at 4 k-points): 16 s on 16 vCPUs (AMD EPYC).", "r²SCAN single point with independent-particle optics (9 atoms, 150 k-points, 75-point k-mesh for the optics, 75 bands, k·p interpolation between the k-points): 42 s on 4 vCPUs (Intel Xeon).", "r²SCAN single point with independent-particle optics (9 atoms, 150 k-points, 1 k-point for the optics, 24 empty bands): 17 s on 4 vCPUs (Intel Xeon).", "Together these used 8.2 vCPU-minutes."]}}